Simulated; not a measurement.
{"formula": "LaCuAu11", "space_group": "C2/m", "property": "Mössbauer parameters", "of": {"nucleus": "197Au"}, "method": {"name": "r²SCAN", "program": "dft", "known_error": "Those of linear gold(I) were 11 to 38% too small, and those of square-planar gold(III) up to 1.9 mm/s off, most of all where the measured one is near zero."}, "notes": ["Spin–orbit coupling is left out, which can move the gradients at and beside Au. In our tests it moved some heavy elements' by next to nothing, and Bi's in Bi₂Se₃ by over half.", "Where the asymmetry is near 1, the signs and Vzz's axis say little."], "structure": {"cell": {"a": 5.531, "b": 13.456, "c": 7.082, "beta": 112.07}, "sites": [["La", "2a", 0, 0, 0], ["Cu", "2d", 0, 0.5, 0.5], ["Au", "2c", 0, 0, 0.5], ["Au", "4e", 0.25, 0.25, 0], ["Au", "8j", 0.0977, 0.3947, 0.2194], ["Au", "8j", 0.1874, 0.1686, 0.3542]], "relaxed_in": "r²SCAN", "starting_structure": "a calculated one from the Alexandria database"}, "values": {"sites": {"Au1": {"isomer_shift_mm_per_s": null, "quadrupole_splitting_mm_per_s": 1.99, "Vzz_1e21_V_per_m2": 17.7, "asymmetry": 0.6, "Vzz_axis": "at 74° to its shortest bond (to Au)"}, "Au2": {"isomer_shift_mm_per_s": null, "quadrupole_splitting_mm_per_s": -1.93, "Vzz_1e21_V_per_m2": -16.4, "asymmetry": 0.84, "Vzz_axis": "at 24° to its shortest bond (to Au)"}, "Au3": {"isomer_shift_mm_per_s": null, "quadrupole_splitting_mm_per_s": -2.19, "Vzz_1e21_V_per_m2": -20.2, "asymmetry": 0.38, "Vzz_axis": "at 35° to its shortest bond (to Cu)"}, "Au4": {"isomer_shift_mm_per_s": null, "quadrupole_splitting_mm_per_s": 1.73, "Vzz_1e21_V_per_m2": 14.8, "asymmetry": 0.79, "Vzz_axis": "towards a neighbouring Au"}}}, "ground_state": {"method": "r²SCAN", "program": "dft", "energy_above_hull_meV_per_atom": 12, "magnetic_order": "none"}, "notes_on_the_results": {"notes": ["The parameters are for atoms at rest. Velocities are for the γ ray of 77.3 keV. The splitting has the sign of eQVzz, for the ground level's tabulated quadrupole moment Q of +547 mb (Stone, IAEA, INDC(NDS)-0833, 2021). A site's number counts its element's sites in the structure's order.", "At Au1 the isomer shift comes out as +0.71 mm/s.", "At Au2 the isomer shift comes out as +0.28 mm/s.", "At Au3 the isomer shift comes out as +1.11 mm/s.", "At Au4 the isomer shift comes out as +1.03 mm/s.", "By Löwdin's projections in the DFT code, Au1's d orbitals hold 9.72 electrons, and dxy + dx²−y² − (dxz + dyz)/2 − dz² is −0.01, with z along the axis of Vzz; Au2's d orbitals hold 9.73 electrons, and dxy + dx²−y² − (dxz + dyz)/2 − dz² is +0.02, with z along the axis of Vzz; Au3's d orbitals hold 9.73 electrons, and dxy + dx²−y² − (dxz + dyz)/2 − dz² is +0.02, with z along the axis of Vzz. These counts move charge from anions to cations, so they compare only between sites with like neighbours, and to about 0.03 electron. A positive imbalance makes Vzz more positive, but uneven p orbitals, which aren't counted, often outweigh it.", "The isomer shift is against a source in Pt, from the density at the nucleus by a straight line that is fitted to the measured shifts of 12 sites. It misses those by nearly a fifth of their range, so the shift isn't given as a value."]}, "run_times": {"this_property": ["r²SCAN single point with electric field gradients (13 atoms, 864 k-points): 48 s on 16 vCPUs (Intel Xeon).", "r²SCAN single point with electric field gradients on a coarser k-mesh as a check (13 atoms, 420 k-points): 2.7 min on 4 vCPUs (Intel Xeon).", "r²SCAN single point (13 atoms, 420 k-points): 36 s on 16 vCPUs (AMD EPYC).", "Together these used 33 vCPU-minutes."]}}